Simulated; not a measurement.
{"formula": "C34H28O2", "space_group": "P-1", "property": "band gap", "method": {"name": "HSE06, without phonons or spin–orbit coupling, but for the values that name the coupling", "program": "dft", "known_error": ""}, "notes": ["Coordinates of k are in the reciprocal axes of the conventional cell."], "values": {"band_gap_eV": 3.97, "gap_type": "direct", "valence_top_at": "zone-boundary point k = (0, 0, 0.5)", "conduction_bottom_at": "zone-boundary point k = (0, 0, 0.5)", "least_direct_gap_eV": 3.97, "band_gap_with_spin_orbit_eV": 3.97}, "structure": {"cell": {"a": 8.275, "b": 8.663, "c": 9.392, "alpha": 108.98, "beta": 95.84, "gamma": 109.03}, "sites": [["C", "2i", 0.0048, 0.4597, 0.3446], ["C", "2i", 0.0729, 0.4241, 0.5849], ["C", "2i", 0.0778, 0.3837, 0.4296], ["C", "2i", 0.0833, 0.1159, 0.8824], ["C", "2i", 0.1319, 0.298, 0.9451], ["C", "2i", 0.1962, 0.0399, 0.9215], ["C", "2i", 0.2707, 0.0359, 0.5468], ["C", "2i", 0.2768, 0.9549, 0.395], ["C", "2i", 0.2957, 0.4044, 0.0457], ["C", "2i", 0.3603, 0.1453, 0.0225], ["C", "2i", 0.3766, 0.2133, 0.6302], ["C", "2i", 0.3865, 0.05, 0.3231], ["C", "2i", 0.3838, 0.9552, 0.1591], ["C", "2i", 0.4092, 0.328, 0.0832], ["C", "2i", 0.4797, 0.0606, 0.0696], ["C", "2i", 0.4875, 0.3087, 0.5604], ["C", "2i", 0.4923, 0.228, 0.4076], ["H", "2i", 0.009, 0.4289, 0.2237], ["H", "2i", 0.044, 0.9679, 0.1957], ["H", "2i", 0.0416, 0.3565, 0.917], ["H", "2i", 0.1291, 0.364, 0.6507], ["H", "2i", 0.1396, 0.2939, 0.3756], ["H", "2i", 0.1546, 0.8973, 0.8754], ["H", "2i", 0.1853, 0.9607, 0.6012], ["H", "2i", 0.1975, 0.8163, 0.3297], ["H", "2i", 0.334, 0.5464, 0.0932], ["H", "2i", 0.3733, 0.275, 0.75], ["H", "2i", 0.3973, 0.8343, 0.8562], ["H", "2i", 0.4181, 0.6955, 0.6431], ["H", "2i", 0.4278, 0.5541, 0.3749], ["H", "2i", 0.4615, 0.5892, 0.8411], ["O", "2i", 0.2972, 0.797, 0.0929]], "relaxed_in": "r²SCAN+rVV10", "starting_structure": "a measured one from the Crystallography Open Database"}, "ground_state": {"method": "r²SCAN+rVV10", "program": "dft", "energy_above_hull_meV_per_atom": 169, "band_gap_eV": 3.03, "magnetic_order": "none"}, "notes_on_the_results": {"notes": ["Spin–orbit coupling doesn't change the gap in r²SCAN on this structure, and so is taken not to change HSE06's.", "The remaining notes are on the crystal's structure and ground state.", "Its volume ends 5% smaller than in the measured structure from which it began. The calculation leaves out thermal and zero-point expansion."]}, "run_times": {"this_property": ["HSE06 single point with band energies (64 atoms, 12 k-points, bands at 6 k-points): 23 s on 16 vCPUs (AMD EPYC).", "r²SCAN single point, 2 runs (64 atoms): 12 s (3×3×3 k-mesh) and 31 s (80 k-points) on 16 vCPUs (Intel Xeon).", "r²SCAN single point with band energies, 3 runs (64 atoms, 3×3×3 k-mesh): from 14 s (bands at 15 k-points) to 20 s (bands at 29 k-points) on 16 vCPUs, summing to 50 s.", "r²SCAN+SOC single point with band energies (64 atoms, 3×3×3 k-mesh, with a search for the band edges over many further k-points): 29 s on 16 vCPUs (Intel Xeon).", "Together these used 39 vCPU-minutes.", "Of these, the runs added for a study of the band edges with spin–orbit coupling (methods run: r²SCAN, r²SCAN+SOC) used 33 vCPU-minutes.", "A calculation may also rest on runs that weren't added for it."]}}